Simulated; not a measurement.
{"material": "NbIr on GaN(000-1)", "family": "contacts to nitride semiconductors", "design": {"semiconductor": "GaN", "face": "(000-1)", "contact": "NbIr"}, "name": "NbIr on GaN(000-1)", "semiconductor": "GaN", "semiconductor_face": "(000-1)", "contact": "NbIr", "contact_structure": "relaxed from COD 2310164", "contact_space_group": "P4/mmm", "spin": "none, so any magnetic order is left out", "terminating_element": null, "segregated_element": null, "method": "Periodic cells of alternating semiconductor and contact, each with two interfaces and its own orientation of the contact, which takes the strain. The learned potential PET-MAD chose each cell's endings and arrangement. Our DFT code then relaxed all but the semiconductor's middle in r²SCAN (PAW, 480 eV). A barrier joins r²SCAN's Fermi level to the bulk's HSE06 band edges through the electrostatic potential in that middle, with spin–orbit coupling in the valence edge. It is the named face's, and the interface energy is the mean of that face's and the opposite one's. The interface energy is against the bulk semiconductor and the strained contact, whose strain energy is the learned potential's, at the chemical potentials given, which are in the middle of any range that is left free, and against the pure element for any added atoms. That with no reservoir has each cell at the potentials that favour it least, of those that the two crystals allow. A relaxation has settled once its forces are under 0.12 eV/Å and the next step promises under 0.03 eV, or once they are under 0.35 eV/Å and two steps have gained under 0.03 eV.", "check_against_measurements": {"summary": "This method failed its comparison with measurements on such contacts. Against published electron barriers of 13 contacts on GaN and AlN, it was 1.16 eV off (root mean square), though studies of n-type and p-type layers differ by more than that among themselves. Within one study, the difference between two contacts was 1.00 eV off, which is worse than the 0.42 eV of predicting none. AlGaN₂, BN, most compounds and interface energies are unchecked. That comparison came before the search was made to favour stoichiometric faces, and a rerun of most of its cases was still worse than predicting none. The calculated gaps of GaN and AlN are 3.15 and 5.61 eV, against a measured 3.43 (Liu et al., MRS Proceedings) and 6.02 (Physical Review B 82, 075208, 2010). So these values are this method's, and aren't known to be a real contact's.", "properties": {}}, "notes": ["on this polar face the barrier is rough, as the potential's slope in the semiconductor's middle is followed in a straight line to the face", "every interface is clean and at 0 K; the search lets the outer 3 to 4 Å of each crystal mix, which for a reactive metal can take up most or all of the contact, as that may be only 11 Å thick", "the search is short and can miss the lowest arrangement, and the barriers have no image lowering or band bending", "the k-mesh is shifted to leave out the zone's centre, so states at a band's very edge aren't sampled; a negative barrier means that the Fermi level lies in the band, and its size is rough", "VASP supplied the band edges' small steps from the k-mesh to the true extrema, and the spin–orbit shift", "in choosing the cells, any more or less N than a stoichiometric face has was priced at whichever end of the semiconductor's range of chemical potentials favours it least", "the search could add or remove outer atoms, so the element that meets the contact needn't be the one that usually ends this face"], "caution": "Some of these results are doubtful; see the notes after them.", "electron_barrier_eV": 0.55, "hole_barrier_eV": 2.6, "hse06_band_gap_eV": 3.15, "interface_energy_J_per_m2": 0.98, "interface_energy_with_no_reservoir_J_per_m2": 1.64, "values_are": "means over the cells", "cells_without_a_result": 0, "barrier_standard_error_eV": 0.16, "barrier_standard_error_is": "from the 0.27 eV by which such a contact's cells usually scatter", "chemical_potentials_against_the_elements_eV": {"Ga": -0.65, "N": -0.65, "Nb": -0.59, "Ir": -0.59}, "cells": [{"contact_face": "(001)", "contact_strains_percent": [-2.5, -3.5], "area_angstrom2": 61.6, "formula": "Ga56Ir24N63Nb30", "electron_barrier_eV": 0.42, "hole_barrier_eV": 2.74, "interface_energy_J_per_m2": 0.35, "rough_electron_barrier_at_the_opposite_face_eV": 0.89, "k_mesh": [6, 2, 1], "largest_force_eV_per_angstrom": 0.109, "relaxation_settled": true, "thickest_mixed_layer_angstrom": 0.0, "contact_atoms": 54, "contact_atoms_over_3.6_angstrom_from_the_semiconductors": 32, "structure_from_the_learned_potential": {"lattice_angstrom": [[4.783, 2.761, 0.0], [-7.971, 8.284, 0.0], [-5.632, 2.439, 35.766]], "species": ["Ir", "Ir", "Ir", "Ir", "Ir", "Ir", "Ir", "Ir", "Nb", "Nb", "Nb", "Nb", "Nb", "Nb", "Nb", "N", "N", "N", "N", "N", "N", "N", "Ga", "Ga", "Ga", "Ga", "Ga", "Ga", "Ga", "N", "N", "N", "N", "N", "N", "N", "Ga", "Ga", "Ga", "Ga", "Ga", "Ga", "Ga", "N", "N", "N", "N", "N", "N", "N", "Ga", "Ga", "Ga", "Ga", "Ga", "Ga", "Ga", "N", "N", "N", "N", "N", "N", "N", "Ga", "Ga", "Ga", "Ga", "Ga", "Ga", "Ga", "N", "N", "N", "N", "N", "N", "N", "Ga", "Ga", "Ga", "Ga", "Ga", "Ga", "Ga", "N", "N", "N", "N", "N", "N", "N", "Ga", "Ga", "Ga", "Ga", "Ga", "Ga", "Ga", "N", "N", "N", "N", "N", "N", "N", "Ga", "Ga", "Ga", "Ga", "Ga", "Ga", "Ga", "N", "N", "N", "N", "N", "N", "N", "Ga", "Ga", "Ga", "Ga", "Ga", "Ga", "Ga", "N", "N", "N", "N", "N", "N", "N", "Nb", "Nb", "Nb", "Nb", "Nb", "Nb", "Nb", "Ir", "Ir", "Ir", "Ir", "Ir", "Ir", "Ir", "Ir", "Nb", "Nb", "Nb", "Nb", "Nb", "Nb", "Nb", "Nb", "Ir", "Ir", "Ir", "Ir", "Ir", "Ir", "Ir", "Ir", "Nb", "Nb", "Nb", "Nb", "Nb", "Nb", "Nb", "Nb"], "cartesian_positions_angstrom": [[-1.724, 5.47, -13.209], [0.631, 6.924, -13.203], [-5.499, 6.543, -13.138], [-0.317, 3.101, -13.115], [1.093, 0.685, -13.088], [-3.055, 7.871, -13.11], [2.072, 4.541, -13.09], [3.516, 2.074, -13.063], [1.518, 2.682, -11.232], [-4.896, 8.261, -11.229], [-0.054, 5.39, -11.193], [-3.323, 5.537, -11.127], [-1.65, 8.191, -10.924], [-1.689, 2.748, -10.879], [-3.249, 10.994, -10.833], [-1.584, 6.364, -10.079], [-3.242, 3.728, -10.071], [-4.821, 6.478, -10.051], [0.014, 3.637, -10.048], [1.591, 0.923, -10.034], [-3.175, 9.164, -10.02], [3.177, 3.692, -10.015], [1.608, 0.926, -8.089], [0.012, 3.678, -8.098], [-4.782, 6.45, -8.096], [-1.592, 6.42, -8.104], [-3.206, 3.689, -8.095], [-3.191, 9.187, -8.046], [3.178, 3.678, -8.04], [-1.6, 2.772, -7.479], [-7.965, 8.281, -7.471], [-1.585, 8.266, -7.478], [-3.191, 5.524, -7.476], [0.001, 5.516, -7.475], [-4.785, 8.279, -7.457], [1.592, 2.757, -7.455], [-4.784, 8.281, -5.492], [-3.188, 5.524, -5.505], [-1.589, 8.276, -5.503], [-1.596, 2.767, -5.503], [0.002, 5.521, -5.504], [0.004, -0.0, -5.496], [1.592, 2.76, -5.491], [-6.376, 9.203, -4.877], [-4.783, 6.44, -4.882], [-3.185, 9.201, -4.885], [-3.19, 3.683, -4.885], [-1.593, 6.438, -4.884], [3.189, 3.683, -4.886], [-0.002, 3.681, -4.882], [-6.377, 9.204, -2.917], [-4.783, 6.443, -2.917], [-3.188, 9.204, -2.917], [-3.188, 3.682, -2.917], [-1.594, 6.443, -2.917], [3.188, 3.682, -2.917], [0.0, 3.682, -2.917], [-4.783, 8.284, -2.277], [-3.188, 5.522, -2.277], [-1.594, 8.284, -2.277], [-1.594, 2.761, -2.277], [0.0, 5.522, -2.277], [0.0, 0.0, -2.277], [1.594, 2.761, -2.277], [-4.783, 8.284, -0.32], [-3.188, 5.522, -0.32], [-1.594, 8.284, -0.32], [-1.594, 2.761, -0.32], [0.0, 5.522, -0.32], [0.0, 0.0, -0.32], [1.594, 2.761, -0.32], [-6.377, 9.204, 0.32], [-4.783, 6.443, 0.32], [-3.188, 9.204, 0.32], [-3.188, 3.682, 0.32], [-1.594, 6.443, 0.32], [3.188, 3.682, 0.32], [0.0, 3.682, 0.32], [-6.377, 9.204, 2.277], [-4.783, 6.443, 2.277], [-3.188, 9.204, 2.277], [-3.188, 3.682, 2.277], [-1.594, 6.443, 2.277], [3.188, 3.682, 2.277], [0.0, 3.682, 2.277], [-4.783, 8.284, 2.917], [-3.188, 5.522, 2.917], [-1.594, 8.284, 2.917], [-1.594, 2.761, 2.917], [0.0, 5.522, 2.917], [0.0, 0.0, 2.917], [1.594, 2.761, 2.917], [-4.777, 8.28, 4.859], [-3.187, 5.526, 4.862], [-1.589, 8.28, 4.864], [-1.597, 2.772, 4.859], [-0.003, 5.533, 4.864], [0.002, -0.001, 4.854], [1.592, 2.767, 4.854], [-6.373, 9.206, 5.493], [-4.78, 6.439, 5.527], [-3.183, 9.202, 5.511], [-3.192, 3.689, 5.527], [-1.6, 6.442, 5.538], [3.19, 3.687, 5.493], [-0.001, 3.691, 5.51], [3.192, 3.691, 7.421], [-6.371, 9.208, 7.421], [-0.004, 3.702, 7.445], [-3.176, 9.197, 7.446], [-4.775, 6.43, 7.47], [-3.199, 3.701, 7.47], [-1.608, 6.44, 7.486], [1.596, 2.768, 8.064], [-3.185, 11.049, 8.065], [-4.783, 8.283, 8.086], [-1.598, 2.767, 8.085], [-0.003, 5.534, 8.137], [-1.589, 8.281, 8.139], [-3.195, 5.523, 8.188], [1.605, 2.789, 9.981], [-7.945, 8.285, 9.983], [-4.782, 8.304, 10.004], [-1.58, 2.757, 10.003], [0.0, 5.549, 10.076], [-1.573, 8.277, 10.079], [-3.202, 5.52, 10.161], [-3.195, 9.22, 10.648], [1.589, 0.943, 10.649], [0.008, 3.672, 10.647], [3.201, 3.671, 10.647], [-3.165, 3.648, 10.778], [-4.803, 6.487, 10.782], [-1.592, 6.447, 10.78], [1.253, 1.366, 12.685], [3.4, 3.169, 12.684], [-3.136, 8.994, 12.723], [-0.157, 3.836, 12.722], [1.96, 5.673, 12.76], [-5.268, 7.151, 12.767], [-1.627, 6.428, 12.914], [-2.17, 4.536, 14.628], [-3.535, 6.901, 14.632], [-0.77, 2.089, 14.64], [0.237, 5.923, 14.643], [-4.955, 9.339, 14.644], [-1.132, 8.293, 14.648], [1.634, 3.477, 14.651], [-7.336, 7.965, 14.654], [3.526, 2.941, 16.66], [2.133, 5.371, 16.666], [-4.038, 5.027, 16.684], [-5.446, 7.446, 16.664], [1.115, 1.593, 16.66], [-0.278, 4.02, 16.624], [-1.646, 6.404, 16.706], [-3.037, 8.792, 16.626], [-4.945, 9.333, 18.632], [1.623, 3.487, 18.638], [0.249, 5.889, 18.664], [-1.15, 8.3, 18.653], [-7.336, 7.947, 18.633], [-0.766, 2.104, 18.634], [-2.142, 4.508, 18.664], [-3.542, 6.922, 18.652], [3.491, 2.982, 20.589], [2.135, 5.398, 20.672], [-4.02, 5.023, 20.67], [-5.429, 7.405, 20.622], [1.12, 1.554, 20.586], [-0.255, 3.988, 20.651], [-1.643, 6.404, 20.659], [-3.066, 8.816, 20.607]]}, "structure_relaxed_in_r2scan": {"lattice_angstrom": [[4.783, 2.761, 0.0], [-7.971, 8.284, 0.0], [-5.649, 2.461, 35.788]], "species": ["Ir", "Ir", "Ir", "Ir", "Ir", "Ir", "Ir", "Ir", "Nb", "Nb", "Nb", "Nb", "Nb", "Nb", "Nb", "N", "N", "N", "N", "N", "N", "N", "Ga", "Ga", "Ga", "Ga", "Ga", "Ga", "Ga", "N", "N", "N", "N", "N", "N", "N", "Ga", "Ga", "Ga", "Ga", "Ga", "Ga", "Ga", "N", "N", "N", "N", "N", "N", "N", "Ga", "Ga", "Ga", "Ga", "Ga", "Ga", "Ga", "N", "N", "N", "N", "N", "N", "N", "Ga", "Ga", "Ga", "Ga", "Ga", "Ga", "Ga", "N", "N", "N", "N", "N", "N", "N", "Ga", "Ga", "Ga", "Ga", "Ga", "Ga", "Ga", "N", "N", "N", "N", "N", "N", "N", "Ga", "Ga", "Ga", "Ga", "Ga", "Ga", "Ga", "N", "N", "N", "N", "N", "N", "N", "Ga", "Ga", "Ga", "Ga", "Ga", "Ga", "Ga", "N", "N", "N", "N", "N", "N", "N", "Ga", "Ga", "Ga", "Ga", "Ga", "Ga", "Ga", "N", "N", "N", "N", "N", "N", "N", "Nb", "Nb", "Nb", "Nb", "Nb", "Nb", "Nb", "Ir", "Ir", "Ir", "Ir", "Ir", "Ir", "Ir", "Ir", "Nb", "Nb", "Nb", "Nb", "Nb", "Nb", "Nb", "Nb", "Ir", "Ir", "Ir", "Ir", "Ir", "Ir", "Ir", "Ir", "Nb", "Nb", "Nb", "Nb", "Nb", "Nb", "Nb", "Nb"], "cartesian_positions_angstrom": [[-1.729, 5.463, -13.224], [0.649, 6.87, -13.226], [-5.471, 6.531, -13.154], [-0.296, 3.09, -13.141], [1.114, 0.673, -13.076], [-3.071, 7.888, -13.129], [2.079, 4.492, -13.112], [3.513, 2.059, -13.057], [1.48, 2.67, -11.198], [-4.928, 8.243, -11.198], [-0.126, 5.37, -11.189], [-3.396, 5.498, -11.174], [-1.695, 8.147, -10.999], [-1.756, 2.742, -10.972], [-3.293, 10.98, -10.869], [-1.606, 6.329, -10.068], [-3.288, 3.734, -10.071], [-4.858, 6.494, -10.036], [0.001, 3.604, -10.03], [1.575, 0.917, -9.999], [-3.191, 9.145, -10.034], [3.146, 3.704, -10.029], [1.611, 0.932, -8.088], [0.013, 3.682, -8.111], [-4.78, 6.457, -8.114], [-1.589, 6.425, -8.125], [-3.204, 3.698, -8.122], [-3.184, 9.192, -8.078], [3.18, 3.691, -8.073], [-1.601, 2.777, -7.466], [-7.969, 8.284, -7.458], [-1.585, 8.272, -7.466], [-3.19, 5.53, -7.464], [0.005, 5.522, -7.462], [-4.777, 8.286, -7.439], [1.598, 2.767, -7.437], [-4.779, 8.283, -5.5], [-3.187, 5.525, -5.516], [-1.588, 8.279, -5.515], [-1.596, 2.77, -5.514], [0.002, 5.525, -5.515], [0.002, 0.001, -5.506], [1.595, 2.765, -5.498], [-6.375, 9.206, -4.862], [-4.781, 6.442, -4.864], [-3.182, 9.204, -4.865], [-3.189, 3.685, -4.866], [-1.593, 6.442, -4.866], [3.192, 3.688, -4.865], [-0.001, 3.685, -4.864], [-6.377, 9.204, -2.917], [-4.783, 6.443, -2.917], [-3.188, 9.204, -2.917], [-3.188, 3.682, -2.917], [-1.594, 6.443, -2.917], [3.188, 3.682, -2.917], [0.0, 3.682, -2.917], [-4.783, 8.284, -2.277], [-3.188, 5.522, -2.277], [-1.594, 8.284, -2.277], [-1.594, 2.761, -2.277], [0.0, 5.522, -2.277], [0.0, 0.0, -2.277], [1.594, 2.761, -2.277], [-4.783, 8.284, -0.32], [-3.188, 5.522, -0.32], [-1.594, 8.284, -0.32], [-1.594, 2.761, -0.32], [0.0, 5.522, -0.32], [0.0, 0.0, -0.32], [1.594, 2.761, -0.32], [-6.377, 9.204, 0.32], [-4.783, 6.443, 0.32], [-3.188, 9.204, 0.32], [-3.188, 3.682, 0.32], [-1.594, 6.443, 0.32], [3.188, 3.682, 0.32], [0.0, 3.682, 0.32], [-6.377, 9.204, 2.277], [-4.783, 6.443, 2.277], [-3.188, 9.204, 2.277], [-3.188, 3.682, 2.277], [-1.594, 6.443, 2.277], [3.188, 3.682, 2.277], [0.0, 3.682, 2.277], [-4.783, 8.284, 2.917], [-3.188, 5.522, 2.917], [-1.594, 8.284, 2.917], [-1.594, 2.761, 2.917], [0.0, 5.522, 2.917], [0.0, 0.0, 2.917], [1.594, 2.761, 2.917], [-4.78, 8.277, 4.87], [-3.19, 5.522, 4.872], [-1.592, 8.277, 4.874], [-1.599, 2.768, 4.869], [-0.005, 5.528, 4.874], [0.001, -0.004, 4.864], [1.591, 2.764, 4.864], [-6.375, 9.204, 5.488], [-4.782, 6.436, 5.518], [-3.185, 9.199, 5.503], [-3.194, 3.686, 5.52], [-1.602, 6.439, 5.528], [3.189, 3.684, 5.487], [-0.004, 3.688, 5.502], [3.189, 3.684, 7.43], [-6.375, 9.204, 7.433], [-0.007, 3.697, 7.454], [-3.179, 9.191, 7.455], [-4.776, 6.426, 7.478], [-3.2, 3.696, 7.48], [-1.61, 6.435, 7.493], [1.592, 2.766, 8.049], [-3.188, 11.042, 8.05], [-4.786, 8.279, 8.071], [-1.599, 2.761, 8.072], [-0.005, 5.531, 8.119], [-1.589, 8.276, 8.119], [-3.196, 5.519, 8.176], [1.598, 2.79, 9.991], [-7.952, 8.273, 9.994], [-4.79, 8.291, 10.013], [-1.586, 2.747, 10.014], [-0.006, 5.553, 10.084], [-1.569, 8.264, 10.086], [-3.208, 5.513, 10.181], [-3.189, 9.197, 10.619], [1.582, 0.946, 10.614], [-0.004, 3.685, 10.624], [3.201, 3.66, 10.634], [-3.165, 3.636, 10.766], [-4.81, 6.485, 10.771], [-1.595, 6.441, 10.775], [1.255, 1.342, 12.658], [3.409, 3.146, 12.686], [-3.147, 9.017, 12.688], [-0.142, 3.808, 12.697], [1.972, 5.674, 12.775], [-5.271, 7.151, 12.791], [-1.637, 6.455, 12.936], [-2.167, 4.536, 14.593], [-3.546, 6.907, 14.622], [-0.759, 2.086, 14.626], [0.246, 5.925, 14.599], [-4.958, 9.341, 14.643], [-1.131, 8.304, 14.641], [1.634, 3.468, 14.634], [-7.342, 7.967, 14.663], [3.53, 2.938, 16.683], [2.151, 5.356, 16.682], [-4.025, 5.022, 16.662], [-5.458, 7.459, 16.707], [1.112, 1.604, 16.668], [-0.275, 4.03, 16.601], [-1.642, 6.416, 16.699], [-3.044, 8.799, 16.634], [-4.949, 9.339, 18.662], [1.615, 3.485, 18.649], [0.249, 5.893, 18.652], [-1.154, 8.298, 18.658], [-7.346, 7.958, 18.667], [-0.758, 2.116, 18.648], [-2.138, 4.516, 18.651], [-3.542, 6.921, 18.651], [3.476, 3.017, 20.602], [2.118, 5.432, 20.671], [-4.012, 5.001, 20.671], [-5.417, 7.372, 20.622], [1.119, 1.577, 20.626], [-0.262, 4.029, 20.679], [-1.63, 6.393, 20.679], [-3.051, 8.8, 20.629]]}}, {"contact_face": "(100)", "contact_strains_percent": [2.9, -3.5], "area_angstrom2": 44.0, "formula": "Ga41Ir17N45Nb20", "electron_barrier_eV": 0.82, "hole_barrier_eV": 2.33, "interface_energy_J_per_m2": 0.88, "rough_electron_barrier_at_the_opposite_face_eV": 0.79, "k_mesh": [6, 4, 1], "largest_force_eV_per_angstrom": 0.108, "relaxation_settled": true, "thickest_mixed_layer_angstrom": 0.2, "contact_atoms": 37, "contact_atoms_over_3.6_angstrom_from_the_semiconductors": 23, "structure_from_the_learned_potential": {"lattice_angstrom": [[4.783, 2.761, 0.0], [-6.377, 5.523, 0.0], [1.567, -1.19, 36.068]], "species": ["Nb", "Nb", "Nb", "Nb", "Ir", "Ir", "Ir", "Ir", "Nb", "Nb", "Ga", "Nb", "Nb", "N", "N", "N", "N", "N", "Ga", "Ga", "Ga", "Ga", "Ga", "N", "N", "N", "N", "N", "Ga", "Ga", "Ga", "Ga", "Ga", "N", "N", "N", "N", "N", "Ga", "Ga", "Ga", "Ga", "Ga", "N", "N", "N", "N", "N", "Ga", "Ga", "Ga", "Ga", "Ga", "N", "N", "N", "N", "N", "Ga", "Ga", "Ga", "Ga", "Ga", "N", "N", "N", "N", "N", "Ga", "Ga", "Ga", "Ga", "Ga", "N", "N", "N", "N", "N", "Ga", "Ga", "Ga", "Ga", "Ga", "N", "N", "N", "N", "N", "Ga", "Ga", "Ga", "Ga", "Ga", "N", "N", "N", "N", "N", "Ir", "Nb", "Nb", "Nb", "Nb", "Ir", "Ir", "Ir", "Ir", "Nb", "Nb", "Nb", "Nb", "Ir", "Ir", "Ir", "Ir", "Nb", "Nb", "Nb", "Nb", "Ir", "Ir", "Ir", "Ir"], "cartesian_positions_angstrom": [[-4.409, 4.243, -14.401], [2.332, 3.601, -14.217], [-0.055, 2.217, -14.321], [-2.03, 5.633, -14.378], [0.168, 4.698, -13.026], [-2.194, 3.26, -12.979], [4.524, 2.488, -13.073], [2.12, 1.12, -13.076], [-4.765, 4.748, -11.156], [1.612, 4.783, -10.808], [-1.441, 4.604, -10.99], [0.037, 1.991, -11.31], [3.278, 1.919, -10.866], [-1.575, 6.396, -10.109], [0.072, 3.634, -10.011], [3.236, 3.779, -10.095], [-4.798, 6.415, -10.058], [-3.332, 3.762, -9.978], [-1.586, 6.42, -8.112], [0.004, 3.662, -8.073], [-3.211, 3.696, -8.029], [-4.787, 6.438, -8.101], [3.202, 3.694, -8.079], [-1.594, 8.272, -7.488], [-3.188, 5.534, -7.462], [1.611, 2.754, -7.472], [-1.601, 2.763, -7.461], [-0.015, 5.507, -7.452], [-3.188, 5.529, -5.497], [-1.595, 2.759, -5.492], [-0.006, 5.518, -5.492], [0.0, -0.006, -5.509], [1.599, 2.758, -5.503], [-4.788, 6.441, -4.882], [-3.191, 3.682, -4.882], [-1.596, 6.444, -4.876], [3.191, 3.677, -4.882], [0.002, 3.675, -4.88], [-4.783, 6.443, -2.917], [-3.188, 3.682, -2.917], [-1.594, 6.443, -2.917], [3.188, 3.682, -2.917], [0.0, 3.682, -2.917], [-3.188, 5.522, -2.277], [-1.594, 2.761, -2.277], [0.0, 5.522, -2.277], [0.0, 0.0, -2.277], [1.594, 2.761, -2.277], [-3.188, 5.522, -0.32], [-1.594, 2.761, -0.32], [0.0, 5.522, -0.32], [0.0, 0.0, -0.32], [1.594, 2.761, -0.32], [-4.783, 6.443, 0.32], [-3.188, 3.682, 0.32], [-1.594, 6.443, 0.32], [3.188, 3.682, 0.32], [0.0, 3.682, 0.32], [-4.783, 6.443, 2.277], [-3.188, 3.682, 2.277], [-1.594, 6.443, 2.277], [3.188, 3.682, 2.277], [0.0, 3.682, 2.277], [-3.188, 5.522, 2.917], [-1.594, 2.761, 2.917], [0.0, 5.522, 2.917], [0.0, 0.0, 2.917], [1.594, 2.761, 2.917], [-3.185, 5.525, 4.857], [-1.593, 2.763, 4.861], [0.0, 5.526, 4.86], [-0.0, 0.002, 4.868], [1.597, 2.766, 4.858], [-4.777, 6.447, 5.503], [-3.188, 3.686, 5.511], [-1.594, 6.439, 5.52], [3.186, 3.686, 5.518], [0.001, 3.685, 5.509], [-4.774, 6.453, 7.436], [-3.186, 3.69, 7.445], [0.006, 3.682, 7.444], [-1.595, 6.434, 7.464], [3.178, 3.689, 7.464], [-6.364, 5.527, 8.061], [-1.593, 2.783, 8.106], [0.015, 5.52, 8.113], [1.579, 2.758, 8.122], [-3.201, 5.518, 8.132], [0.033, 0.043, 9.977], [-1.578, 2.793, 10.041], [0.036, 5.522, 10.04], [-3.23, 5.504, 10.075], [1.577, 2.764, 10.081], [3.198, 3.696, 10.526], [-1.587, 6.439, 10.59], [-0.009, 3.71, 10.783], [-4.791, 6.45, 10.774], [-3.178, 3.668, 10.789], [3.353, 3.444, 12.555], [-1.888, 6.856, 12.541], [-0.29, 4.104, 12.838], [-2.974, 3.221, 12.852], [1.362, 1.161, 12.948], [-0.191, 6.809, 14.399], [-2.648, 5.357, 14.413], [1.677, 3.491, 14.517], [-0.717, 2.119, 14.558], [-2.447, 7.866, 15.647], [1.52, 0.999, 15.871], [-0.502, 4.506, 15.941], [-2.862, 3.059, 16.008], [1.749, 3.382, 17.324], [-0.313, 6.913, 17.305], [-0.658, 1.999, 17.34], [-2.689, 5.543, 17.309], [-2.877, 3.083, 18.796], [1.518, 0.994, 18.787], [-0.471, 4.439, 18.778], [3.9, 2.393, 18.757], [1.742, 3.386, 20.206], [-0.299, 6.889, 20.2], [-0.668, 2.009, 20.224], [-2.669, 5.525, 20.193]]}, "structure_relaxed_in_r2scan": {"lattice_angstrom": [[4.783, 2.761, 0.0], [-6.377, 5.523, 0.0], [1.546, -1.141, 35.975]], "species": ["Nb", "Nb", "Nb", "Nb", "Ir", "Ir", "Ir", "Ir", "Nb", "Nb", "Ga", "Nb", "Nb", "N", "N", "N", "N", "N", "Ga", "Ga", "Ga", "Ga", "Ga", "N", "N", "N", "N", "N", "Ga", "Ga", "Ga", "Ga", "Ga", "N", "N", "N", "N", "N", "Ga", "Ga", "Ga", "Ga", "Ga", "N", "N", "N", "N", "N", "Ga", "Ga", "Ga", "Ga", "Ga", "N", "N", "N", "N", "N", "Ga", "Ga", "Ga", "Ga", "Ga", "N", "N", "N", "N", "N", "Ga", "Ga", "Ga", "Ga", "Ga", "N", "N", "N", "N", "N", "Ga", "Ga", "Ga", "Ga", "Ga", "N", "N", "N", "N", "N", "Ga", "Ga", "Ga", "Ga", "Ga", "N", "N", "N", "N", "N", "Ir", "Nb", "Nb", "Nb", "Nb", "Ir", "Ir", "Ir", "Ir", "Nb", "Nb", "Nb", "Nb", "Ir", "Ir", "Ir", "Ir", "Nb", "Nb", "Nb", "Nb", "Ir", "Ir", "Ir", "Ir"], "cartesian_positions_angstrom": [[-4.431, 4.218, -14.451], [2.332, 3.603, -14.195], [-0.028, 2.174, -14.309], [-2.035, 5.604, -14.409], [0.148, 4.631, -13.044], [-2.211, 3.236, -12.992], [4.538, 2.484, -13.07], [2.139, 1.084, -13.076], [-4.774, 4.798, -11.174], [1.648, 4.861, -10.856], [-1.382, 4.639, -11.023], [0.021, 2.05, -11.307], [3.307, 1.933, -10.889], [-1.588, 6.39, -10.093], [0.101, 3.61, -10.007], [3.199, 3.773, -10.086], [-4.8, 6.45, -10.057], [-3.355, 3.787, -9.964], [-1.586, 6.422, -8.126], [0.014, 3.665, -8.092], [-3.21, 3.702, -8.048], [-4.79, 6.44, -8.122], [3.195, 3.694, -8.107], [-1.598, 8.274, -7.482], [-3.19, 5.539, -7.45], [1.612, 2.755, -7.457], [-1.599, 2.766, -7.461], [-0.011, 5.511, -7.443], [-3.19, 5.531, -5.505], [-1.594, 2.76, -5.506], [-0.007, 5.519, -5.5], [-0.0, -0.003, -5.521], [1.6, 2.758, -5.51], [-4.788, 6.442, -4.869], [-3.19, 3.683, -4.87], [-1.596, 6.446, -4.865], [3.192, 3.681, -4.87], [0.002, 3.677, -4.867], [-4.783, 6.443, -2.917], [-3.188, 3.682, -2.917], [-1.594, 6.443, -2.917], [3.188, 3.682, -2.917], [0.0, 3.682, -2.917], [-3.188, 5.522, -2.277], [-1.594, 2.761, -2.277], [0.0, 5.522, -2.277], [0.0, 0.0, -2.277], [1.594, 2.761, -2.277], [-3.188, 5.522, -0.32], [-1.594, 2.761, -0.32], [0.0, 5.522, -0.32], [0.0, 0.0, -0.32], [1.594, 2.761, -0.32], [-4.783, 6.443, 0.32], [-3.188, 3.682, 0.32], [-1.594, 6.443, 0.32], [3.188, 3.682, 0.32], [0.0, 3.682, 0.32], [-4.783, 6.443, 2.277], [-3.188, 3.682, 2.277], [-1.594, 6.443, 2.277], [3.188, 3.682, 2.277], [0.0, 3.682, 2.277], [-3.188, 5.522, 2.917], [-1.594, 2.761, 2.917], [0.0, 5.522, 2.917], [0.0, 0.0, 2.917], [1.594, 2.761, 2.917], [-3.184, 5.519, 4.867], [-1.594, 2.756, 4.872], [-0.001, 5.52, 4.871], [-0.001, -0.005, 4.881], [1.597, 2.761, 4.869], [-4.775, 6.442, 5.495], [-3.188, 3.679, 5.505], [-1.594, 6.433, 5.515], [3.186, 3.681, 5.515], [0.0, 3.679, 5.503], [-4.771, 6.443, 7.446], [-3.184, 3.68, 7.457], [0.004, 3.672, 7.456], [-1.592, 6.424, 7.478], [3.179, 3.679, 7.48], [-6.36, 5.516, 8.042], [-1.593, 2.772, 8.101], [0.018, 5.51, 8.102], [1.578, 2.748, 8.106], [-3.197, 5.507, 8.121], [0.035, 0.042, 9.984], [-1.569, 2.776, 10.066], [0.042, 5.514, 10.056], [-3.225, 5.496, 10.092], [1.581, 2.756, 10.093], [3.203, 3.675, 10.517], [-1.581, 6.436, 10.572], [-0.011, 3.712, 10.788], [-4.79, 6.442, 10.761], [-3.166, 3.653, 10.797], [3.357, 3.392, 12.567], [-1.861, 6.852, 12.544], [-0.304, 4.115, 12.876], [-2.979, 3.23, 12.895], [1.375, 1.213, 12.982], [-0.205, 6.845, 14.392], [-2.69, 5.408, 14.391], [1.657, 3.482, 14.505], [-0.713, 2.121, 14.54], [-2.465, 7.901, 15.624], [1.518, 1.001, 15.885], [-0.512, 4.522, 15.919], [-2.861, 3.063, 16.05], [1.723, 3.41, 17.299], [-0.319, 6.928, 17.269], [-0.667, 2.019, 17.318], [-2.689, 5.566, 17.267], [-2.88, 3.11, 18.759], [1.514, 1.01, 18.754], [-0.476, 4.48, 18.691], [3.887, 2.421, 18.696], [1.739, 3.403, 20.13], [-0.325, 6.92, 20.124], [-0.682, 2.034, 20.154], [-2.681, 5.55, 20.119]]}}, {"contact_face": "(110)", "contact_strains_percent": [-0.3, -6.0], "area_angstrom2": 44.0, "formula": "Ga45Ir21N46Nb21", "electron_barrier_eV": 0.41, "hole_barrier_eV": 2.74, "interface_energy_J_per_m2": 1.72, "rough_electron_barrier_at_the_opposite_face_eV": 0.26, "k_mesh": [6, 4, 1], "largest_force_eV_per_angstrom": 0.076, "relaxation_settled": true, "thickest_mixed_layer_angstrom": 2.4, "contact_atoms": 42, "contact_atoms_over_3.6_angstrom_from_the_semiconductors": 25, "structure_from_the_learned_potential": {"lattice_angstrom": [[4.783, 2.761, 0.0], [-6.377, 5.523, 0.0], [1.673, 2.467, 38.867]], "species": ["Ir", "Nb", "Nb", "Ir", "Ir", "Nb", "Ir", "Ga", "Ir", "Ir", "Nb", "Nb", "N", "Nb", "Ga", "Ga", "N", "N", "Ga", "N", "N", "N", "Ga", "Ga", "Ga", "Ga", "N", "N", "N", "Ga", "N", "Ga", "N", "Ga", "Ga", "Ga", "Ga", "Ga", "N", "N", "N", "N", "N", "Ga", "Ga", "Ga", "Ga", "Ga", "N", "N", "N", "N", "N", "Ga", "Ga", "Ga", "Ga", "Ga", "N", "N", "N", "N", "N", "Ga", "Ga", "Ga", "Ga", "Ga", "N", "N", "N", "N", "N", "Ga", "Ga", "Ga", "Ga", "Ga", "N", "N", "N", "N", "N", "Ga", "Ga", "Ga", "Ga", "Ga", "N", "N", "N", "N", "N", "Ga", "Ga", "Ga", "Ga", "Ga", "N", "N", "N", "N", "N", "Nb", "Nb", "Nb", "Ir", "Ir", "Ir", "Ir", "Ir", "Nb", "Nb", "Nb", "Ir", "Nb", "Nb", "Nb", "Ir", "Ir", "Ir", "Nb", "Nb", "Nb", "Ir", "Ir", "Ir", "Nb", "Nb", "Nb", "Ir", "Ir", "Ir"], "cartesian_positions_angstrom": [[-1.762, 3.869, -15.536], [-0.297, 1.746, -15.437], [0.669, 5.266, -15.458], [2.13, 2.957, -15.359], [-5.755, 4.724, -15.249], [-3.328, 5.929, -15.231], [-1.85, 2.275, -13.322], [0.76, 3.697, -13.231], [-1.176, 5.261, -13.307], [0.975, 1.24, -13.134], [-3.842, 4.028, -13.205], [3.663, 2.303, -13.249], [-3.31, 5.946, -12.69], [-1.604, 2.706, -10.845], [-0.172, 5.507, -10.918], [1.593, 2.637, -10.815], [-3.232, 3.684, -10.211], [3.171, 3.642, -10.061], [-3.175, 5.623, -10.663], [0.008, 3.656, -10.107], [-1.592, 6.495, -10.018], [-4.754, 6.432, -9.938], [-6.245, 5.558, -10.801], [0.009, 3.68, -8.101], [-1.589, 6.458, -8.076], [1.597, 0.916, -8.02], [-0.008, 0.002, -7.439], [-1.597, 2.762, -7.51], [0.006, 5.516, -7.494], [-3.2, 3.678, -8.106], [1.589, 2.768, -7.458], [3.188, 3.661, -8.068], [-3.173, 5.503, -7.469], [-3.181, 5.514, -5.496], [-1.596, 2.763, -5.514], [0.002, 5.52, -5.509], [-0.003, -0.0, -5.481], [1.592, 2.766, -5.49], [-4.777, 6.443, -4.883], [-3.189, 3.674, -4.886], [-1.59, 6.438, -4.882], [3.186, 3.688, -4.881], [-0.006, 3.681, -4.887], [-4.783, 6.443, -2.917], [-3.188, 3.682, -2.917], [-1.594, 6.443, -2.917], [3.188, 3.682, -2.917], [0.0, 3.682, -2.917], [-3.188, 5.522, -2.277], [-1.594, 2.761, -2.277], [0.0, 5.522, -2.277], [0.0, 0.0, -2.277], [1.594, 2.761, -2.277], [-3.188, 5.522, -0.32], [-1.594, 2.761, -0.32], [0.0, 5.522, -0.32], [0.0, 0.0, -0.32], [1.594, 2.761, -0.32], [-4.783, 6.443, 0.32], [-3.188, 3.682, 0.32], [-1.594, 6.443, 0.32], [3.188, 3.682, 0.32], [0.0, 3.682, 0.32], [-4.783, 6.443, 2.277], [-3.188, 3.682, 2.277], [-1.594, 6.443, 2.277], [3.188, 3.682, 2.277], [0.0, 3.682, 2.277], [-3.188, 5.522, 2.917], [-1.594, 2.761, 2.917], [0.0, 5.522, 2.917], [0.0, 0.0, 2.917], [1.594, 2.761, 2.917], [-3.188, 5.526, 4.859], [-1.595, 2.769, 4.862], [0.001, 5.525, 4.859], [0.003, -0.0, 4.862], [1.594, 2.764, 4.85], [-4.781, 6.453, 5.515], [-3.194, 3.687, 5.519], [-1.594, 6.44, 5.52], [3.185, 3.682, 5.502], [0.007, 3.683, 5.518], [3.184, 3.683, 7.426], [0.021, 3.687, 7.451], [1.604, 0.941, 7.448], [-1.6, 6.424, 7.459], [-3.212, 3.692, 7.457], [-1.589, 2.766, 8.06], [0.002, 0.008, 8.058], [-0.008, 5.507, 8.138], [-3.21, 5.529, 8.13], [1.611, 2.774, 8.169], [-1.606, 2.796, 9.957], [-1.58, 8.274, 9.957], [-0.015, 5.505, 10.095], [-3.232, 5.525, 10.083], [1.69, 2.814, 10.122], [-3.174, 3.666, 10.622], [-1.627, 6.47, 10.614], [3.292, 3.754, 10.739], [-0.015, 3.632, 10.771], [1.535, 0.922, 10.767], [-0.033, 1.884, 12.275], [-3.102, 3.445, 12.682], [-1.713, 6.705, 12.656], [-0.285, 4.426, 12.892], [-4.375, 5.867, 12.943], [2.707, 3.205, 12.973], [-1.244, 2.592, 14.807], [0.022, 6.428, 14.873], [-2.344, 5.051, 14.899], [0.05, 0.309, 14.924], [1.184, 3.976, 14.992], [2.496, 1.712, 15.142], [0.569, 2.034, 17.103], [-1.98, 6.761, 17.081], [-2.912, 3.272, 17.057], [2.955, 3.592, 17.116], [-4.388, 5.381, 17.106], [-0.491, 4.493, 17.062], [0.066, 0.209, 19.217], [-2.445, 5.029, 19.209], [1.255, 4.068, 19.203], [2.427, 1.733, 19.231], [-0.032, 6.317, 19.214], [-1.132, 2.642, 19.223], [-2.0, 6.767, 21.338], [-2.902, 3.296, 21.301], [0.606, 2.041, 21.369], [-4.406, 5.428, 21.357], [-0.47, 4.446, 21.326], [2.982, 3.557, 21.39]]}, "structure_relaxed_in_r2scan": {"lattice_angstrom": [[4.783, 2.761, 0.0], [-6.377, 5.523, 0.0], [1.707, 2.484, 38.826]], "species": ["Ir", "Nb", "Nb", "Ir", "Ir", "Nb", "Ir", "Ga", "Ir", "Ir", "Nb", "Nb", "N", "Nb", "Ga", "Ga", "N", "N", "Ga", "N", "N", "N", "Ga", "Ga", "Ga", "Ga", "N", "N", "N", "Ga", "N", "Ga", "N", "Ga", "Ga", "Ga", "Ga", "Ga", "N", "N", "N", "N", "N", "Ga", "Ga", "Ga", "Ga", "Ga", "N", "N", "N", "N", "N", "Ga", "Ga", "Ga", "Ga", "Ga", "N", "N", "N", "N", "N", "Ga", "Ga", "Ga", "Ga", "Ga", "N", "N", "N", "N", "N", "Ga", "Ga", "Ga", "Ga", "Ga", "N", "N", "N", "N", "N", "Ga", "Ga", "Ga", "Ga", "Ga", "N", "N", "N", "N", "N", "Ga", "Ga", "Ga", "Ga", "Ga", "N", "N", "N", "N", "N", "Nb", "Nb", "Nb", "Ir", "Ir", "Ir", "Ir", "Ir", "Nb", "Nb", "Nb", "Ir", "Nb", "Nb", "Nb", "Ir", "Ir", "Ir", "Nb", "Nb", "Nb", "Ir", "Ir", "Ir", "Nb", "Nb", "Nb", "Ir", "Ir", "Ir"], "cartesian_positions_angstrom": [[-1.755, 3.831, -15.538], [-0.284, 1.744, -15.411], [0.66, 5.223, -15.473], [2.14, 2.933, -15.332], [-5.764, 4.74, -15.279], [-3.334, 5.903, -15.257], [-1.791, 2.278, -13.251], [0.825, 3.696, -13.21], [-1.153, 5.234, -13.307], [0.996, 1.208, -13.078], [-3.823, 3.994, -13.278], [3.692, 2.276, -13.28], [-3.282, 5.915, -12.661], [-1.609, 2.712, -10.84], [-0.174, 5.512, -10.938], [1.581, 2.644, -10.847], [-3.232, 3.684, -10.174], [3.164, 3.643, -10.064], [-3.18, 5.628, -10.671], [0.019, 3.665, -10.091], [-1.596, 6.494, -10.016], [-4.756, 6.436, -9.937], [-6.253, 5.561, -10.817], [0.011, 3.683, -8.123], [-1.591, 6.458, -8.094], [1.595, 0.92, -8.037], [-0.011, 0.004, -7.434], [-1.599, 2.764, -7.501], [0.006, 5.521, -7.482], [-3.203, 3.682, -8.134], [1.589, 2.771, -7.446], [3.184, 3.662, -8.094], [-3.175, 5.504, -7.456], [-3.182, 5.513, -5.503], [-1.597, 2.764, -5.525], [0.004, 5.522, -5.517], [-0.005, 0.0, -5.49], [1.591, 2.768, -5.497], [-4.778, 6.443, -4.872], [-3.188, 3.675, -4.874], [-1.59, 6.439, -4.872], [3.186, 3.69, -4.87], [-0.007, 3.683, -4.877], [-4.783, 6.443, -2.917], [-3.188, 3.682, -2.917], [-1.594, 6.443, -2.917], [3.188, 3.682, -2.917], [0.0, 3.682, -2.917], [-3.188, 5.522, -2.277], [-1.594, 2.761, -2.277], [0.0, 5.522, -2.277], [0.0, 0.0, -2.277], [1.594, 2.761, -2.277], [-3.188, 5.522, -0.32], [-1.594, 2.761, -0.32], [0.0, 5.522, -0.32], [0.0, 0.0, -0.32], [1.594, 2.761, -0.32], [-4.783, 6.443, 0.32], [-3.188, 3.682, 0.32], [-1.594, 6.443, 0.32], [3.188, 3.682, 0.32], [0.0, 3.682, 0.32], [-4.783, 6.443, 2.277], [-3.188, 3.682, 2.277], [-1.594, 6.443, 2.277], [3.188, 3.682, 2.277], [0.0, 3.682, 2.277], [-3.188, 5.522, 2.917], [-1.594, 2.761, 2.917], [0.0, 5.522, 2.917], [0.0, 0.0, 2.917], [1.594, 2.761, 2.917], [-3.194, 5.525, 4.87], [-1.602, 2.77, 4.874], [-0.006, 5.525, 4.869], [-0.002, -0.002, 4.873], [1.586, 2.764, 4.861], [-4.786, 6.451, 5.508], [-3.202, 3.687, 5.518], [-1.6, 6.438, 5.515], [3.179, 3.684, 5.488], [-0.0, 3.686, 5.512], [3.173, 3.685, 7.426], [0.005, 3.697, 7.465], [1.594, 0.936, 7.459], [-1.61, 6.423, 7.473], [-3.226, 3.694, 7.478], [-1.602, 2.766, 8.043], [-0.013, 0.008, 8.038], [-0.02, 5.515, 8.147], [-3.216, 5.531, 8.131], [1.597, 2.775, 8.132], [-1.613, 2.788, 9.959], [-1.603, 8.272, 9.958], [-0.044, 5.507, 10.151], [-3.247, 5.542, 10.12], [1.672, 2.811, 10.102], [-3.179, 3.668, 10.629], [-1.65, 6.493, 10.648], [3.265, 3.747, 10.717], [-0.024, 3.618, 10.735], [1.506, 0.933, 10.723], [-0.005, 1.864, 12.274], [-3.102, 3.434, 12.689], [-1.691, 6.718, 12.748], [-0.322, 4.425, 12.854], [-4.36, 5.838, 12.956], [2.724, 3.222, 12.939], [-1.266, 2.571, 14.732], [0.113, 6.344, 14.914], [-2.299, 5.065, 14.909], [0.119, 0.308, 14.913], [1.176, 3.869, 14.902], [2.587, 1.699, 15.127], [0.573, 1.96, 17.033], [-1.908, 6.766, 17.103], [-2.833, 3.292, 17.021], [2.937, 3.599, 17.068], [-4.317, 5.377, 17.089], [-0.42, 4.443, 17.039], [0.101, 0.226, 19.185], [-2.385, 5.02, 19.2], [1.268, 4.019, 19.165], [2.464, 1.723, 19.195], [0.034, 6.303, 19.177], [-1.12, 2.625, 19.185], [-1.944, 6.786, 21.28], [-2.839, 3.299, 21.254], [0.602, 1.966, 21.322], [-4.346, 5.407, 21.326], [-0.397, 4.423, 21.3], [2.966, 3.568, 21.361]]}}], "notes_on_the_results": {"notes": ["in cells 1 and 2 the two interfaces together hold much more N than the semiconductor's formula gives, as the search could add and remove atoms; a real contact with less N to draw on could have another barrier", "in 1 of its 3 cells the two crystals have mixed, so the interface isn't abrupt: the barrier there is that of the mixed layer found, and not of the contact's own crystal and face, and the interface energy includes the heat of that reaction, as far as this thin cell and short search let it go", "the search could add or remove atoms at the chemical potentials given, as if from a reservoir, and the interface energy includes what that gained; had the two crystals been their only source, with pure elements left over, the same cells would give 1.64 J/m², or less if those elements reacted in turn"]}, "run_times": ["structure search with the learned potential PET-MAD, 5 runs (72 to 173 atoms): 464 to 1,253 s each on 16 vCPUs (AMD EPYC).", "r²SCAN relaxation in our DFT code, 3 runs (123 to 173 atoms): 253 to 1,182 s each on 16 vCPUs (AMD EPYC).", "r²SCAN single point in our DFT code (173 atoms): 1,225 s on 16 vCPUs (AMD EPYC).", "r²SCAN single point in our DFT code, 2 runs (123 to 133 atoms): 242 to 249 s each on 16 vCPUs (AMD EPYC, Intel Xeon)."]}